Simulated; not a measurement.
{"formula": "TaNbNiRh", "space_group": "P4mm", "property": "optical response and colour of a metal", "method": {"name": "r²SCAN", "program": "dft", "known_error": "In our tests on 21 metals, its reflectance near 633 nm missed the measured one by 4 percentage points in the median, but by 19 to 28 in copper, TiN and AuAl₂, and in an earlier test by 38 in VN."}, "notes": ["The spectrum is that of independent particles, without local fields or spin–orbit coupling. The free electrons' damping isn't calculated, but taken as 0.1 eV. The transitions between bands are smeared by 0.1 eV, and their lifetimes, which would smooth peaks and dips, are left out.", "A reflectance is a flat surface's at normal incidence, and the colour is that of its mirror reflection in daylight. They and ε are means over polarisations. The film is free-standing and has that mean ε, and the sunlight is AM1.5G. The sphere is far smaller than the wavelength, and a value for a range is a mean over photon energy. The dip is the lowest clear local minimum from 390 to 750 nm, and its place is only rough.", "The lowest plasmon is taken as the first energy at which ε₁ rises through zero with an ε₂ under 2, or under 5 if that zero is sharp. The strongest peak of energy loss can lie far higher. Over 8 eV ε₁ often grazes zero, so the plasmon can be many eV wide, and another zero could have counted. Its energy hasn't been tested against measurement."], "structure": {"cell": {"a": 3.188, "c": 5.961}, "sites": [["Ta", "1a", 0, 0, 0], ["Nb", "1b", 0.5, 0.5, 0.308], ["Ni", "1a", 0, 0, 0.5121], ["Rh", "1b", 0.5, 0.5, 0.767]], "relaxed_in": "r²SCAN", "starting_structure": "a calculated one from the Alexandria database"}, "values": {"unscreened_plasma_energy_of_free_electrons_eV": 4.03, "least_unscreened_plasma_energy_over_polarisations_eV": 3.36, "polarisation_of_plasmon_and_onset": "across c", "lowest_plasmon_eV": 15.89, "interband_onset_eV": null, "reflectance_percent": {"450 nm": 58, "550 nm": 57, "633 nm": 56, "650 nm": 57}, "permittivity_at_633_nm": {"ε1": 3.5, "ε2": 26}, "dip_in_reflectance": {"wavelength_nm": 610, "reflectance_percent": 56}, "interband_ε2": {"0.5 eV": 80, "0.75 eV": 60, "1 eV": 51, "1.25 eV": 32, "1.5 eV": 37, "2 eV": 26, "3 eV": 20, "5 eV": 13}, "colour_CIELAB": {"L*": 80, "a*": -2, "b*": -1, "C*": 2}, "sunlight_absorbed_by_an_opaque_piece_percent": 39, "daylight_through_a_10_nm_film_percent": 16, "width_of_hyperbolic_range_eV": 0.0, "absorption_of_a_small_sphere_in_water_um2_per_um3": {"400 to 700 nm": 10, "700 to 1350 nm": 3.9}, "mean_interband_ε2_from_800_to_2500_nm": 50}, "ground_state": {"method": "r²SCAN", "program": "dft", "energy_above_hull_meV_per_atom": 66, "magnetic_order": "none"}, "notes_on_the_results": {"notes": ["The free electrons' plasma energy is 4.03 eV (4.3 across c and 3.4 along c). The plasmon is given for light polarised across c, where the crystal conducts best. That polarisation's ε₁ first rises through zero at 0.90 eV, but with an ε₂ of 53 that is too damped to count as a plasmon. The lowest zero that is sharp, or has little loss, is the plasmon at 15.89 eV.", "For light polarised across c, the ε₂ of the transitions between bands is already over 1 at 0.3 eV, the lowest energy that is looked at, so no onset is given. A clear window, in which it stays under 1 just above the plasmon, is looked for only where the plasmon lies under 5 eV.", "At 633 nm, by axis, ε is −1.4 + 29i across c and 13 + 20i along c. Depending on the polarisation, it reflects 60% across c and 49% along c, a contrast of 12 points by the unrounded values.", "The absorption of a small sphere of it in water has no strong, clear peak between 0.5 and 5 eV, but rises to 40 μm² per μm³ by 5 eV. The sphere's plasmon needs ε₁ near −3.5 and a small ε₂.", "From 2.30 eV to 3.29 eV, ε₁ is negative for one polarisation and positive for another, and that is the widest of several such stretches. But to count as hyperbolic it has to be larger in size than ε₂ in both, and no such range is 0.05 eV wide. Within that stretch it comes nearest at 2.60 eV, where ε is −8.7 + 23i across c and 11 + 27i along c."]}, "run_times": {"this_property": ["r²SCAN single point with independent-particle optics (4 atoms, 968 k-points, 484-point k-mesh for the optics, 72 bands, k·p interpolation between the k-points): 60 s on 4 vCPUs (Intel Xeon)."]}}